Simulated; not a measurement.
{"formula": "Ni3Ga2S2", "space_group": "R-3m", "property": "orbital make-up of the electronic states", "method": {"name": "r²SCAN, with Löwdin's projections of the states", "program": "our DFT code", "known_error": "In our tests on 61 crystals, our DFT code and VASP agreed within 0.05 eV on a centre and 1 point on a share nine times in ten, but another choice of orbitals often changes a share by 10 to 60% of itself, and typically moves a centre by 0.1 eV, or by 0.3 for an early metal's d and 0.7 for a metal's p."}, "notes": ["Our DFT code projects the states on free atoms' orbitals, made orthogonal by Löwdin's method, and our own script averages over energy, so counts and shares are approximate.", "A shell's centre is the mean energy of the middle 80% of its filled states, over all its element's atoms, and its marks are the means around their 10% and 90% points. Its count includes its share of the bonds, so a formally empty shell has one too.", "Energies are from the Fermi level, and states are counted down to −12 eV, or −17 for Ga 4s, Ga 4p and S 3p. A shell may have gaps between its marks, so its centre is a mean and needn't be a level. Weight in a distant band can pull a mark far out, and the centre too.", "Densities of states are of both spins, and are converged to about 5%, except beside narrow peaks and in dips. Those at the Fermi level are averaged over about 0.1 eV, so beside a steep edge they take in its tail.", "The rest of the states lies in shells that aren't named, such as most elements' outer s, or in no orbital, as between the atoms. Most metals' empty p shells aren't projected on, so their neighbours' counts and shares take in part of that weight."], "caution": "The crystal's structure or ground state is in some doubt; see the notes after the results.", "values": {"filled_shells": {"Ni 3d": {"electrons_per_atom": 8.8, "centre_eV": -2.38, "lower_mark_eV": -4.5, "upper_mark_eV": -1.0}, "Ga 4s": {"electrons_per_atom": 1.4, "centre_eV": -6.31, "lower_mark_eV": -8.6, "upper_mark_eV": -1.9}, "Ga 4p": {"electrons_per_atom": 2.0, "centre_eV": null, "lower_mark_eV": null, "upper_mark_eV": -1.2}, "S 3p": {"electrons_per_atom": 4.4, "centre_eV": -4.82, "lower_mark_eV": -7.8, "upper_mark_eV": -1.4}}, "states_at_the_fermi_level_per_eV_per_atom": 0.48, "mean_states_per_eV_per_atom_in_ranges_from_the_fermi_level": {"−1.5 to 0 eV": 0.71, "−0.3 to 0 eV": 0.52, "0 to 0.3 eV": 0.44, "0 to 1.5 eV": 0.33}, "shares_at_the_fermi_level_percent": {"Ni 3d": 60, "S 3p": 19, "Ga 4s": 9, "Ga 4p": 8, "the rest": 3}, "states_at_the_fermi_level_per_eV_per_atom_of_its_element": {"Ni 3d": 0.67, "Ga 4s": 0.14, "Ga 4p": 0.14, "S 3p": 0.32}}, "structure": {"cell": {"a": 5.171, "c": 12.829}, "sites": [["Ni", "9d", 0.5, 0, 0.5], ["Ga", "3a", 0, 0, 0], ["Ga", "3b", 0, 0, 0.5], ["S", "6c", 0, 0, 0.2858]], "relaxed_in": "r²SCAN", "starting_structure": "a calculated one from the Alexandria database"}, "ground_state": {"method": "r²SCAN", "program": "our DFT code", "energy_above_hull_meV_per_atom": 106, "magnetic_order": "ferromagnetic", "kind_of_order_is_decided_in_this_method": false}, "notes_on_the_results": {"notes": ["Part of Ga 4p lies far down, among the s bands, which pull its lower mark down to −10.9 eV, and can pull its centre too, which comes out at −4.11 eV, so neither is given as a value.", "Within 1.5 eV of the Fermi level the density of states, per eV and atom and averaged over about 0.1 eV, is highest (1.76) at the lower end of that range. Within 1.5 eV of the Fermi level it is lowest (0.21) at +1.30 eV.", "The remaining notes are on the crystal's structure and ground state.", "The magnetic order is undecided, since the lowest states are too close to rank with confidence. DFT often gives a metal weak moments that the real one lacks, so this one's may not be real."]}, "run_times": {"this_property": ["Our DFT code, r²SCAN single point with density of states (7 atoms, 9×9×9 k-mesh, 16×16×16 k-mesh for the density of states, spin-polarised): 44 s on 16 vCPUs (AMD EPYC)."]}}